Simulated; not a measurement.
{"formula": "CaRuBO5", "space_group": "C2/c", "property": "Mössbauer parameters", "of": {"nucleus": "99Ru"}, "method": {"name": "r²SCAN", "program": "dft", "known_error": "In our tests its isomer shifts missed 11 measured ones by 0.06 mm/s on average, of a range of 1.9."}, "notes": ["The parameters are for atoms at rest. Velocities are for the γ ray of 89.4 keV. The coupling is eQVzz, for the excited level's tabulated quadrupole moment Q of +231 mb (Stone, IAEA, INDC(NDS)-0833, 2021).", "The hyperfine field rests on the calculated magnetic order, leaves out its orbital and dipolar parts, which can be as large, and isn't given as a value. In our tests on two oxides, with parallel spins, it was 0.9 and 2.9 times the measured one.", "The isomer shift is against Ru metal, from the density at the nucleus by a straight line that is fitted to the measured shifts of 11 sites. Four of those are complex ions, which we calculated in salts of our own choice. We haven't compared this nucleus's calculated couplings with measured ones.", "The gradients are those of the magnetic state, whose order, uneven filling of the orbitals or slight distortion can give a site a gradient or an asymmetry that the structure's symmetry forbids.", "The gradient at Ru depends on how its open d shell is filled, which spin–orbit coupling, left out here, can change. In our tests on four salts of Fe with nearly degenerate d orbitals, the splittings were mostly 1.6 to 3 times too large.", "The remaining notes are on the crystal's structure and ground state.", "r²SCAN can choose the wrong magnetic order, or give one to a crystal that really has none."], "caution": "The crystal's structure or ground state is in some doubt; see the notes after the results.", "values": {"sites": {"Ru": {"isomer_shift_mm_per_s": 0.03, "quadrupole_coupling_mm_per_s": -0.72, "Vzz_1e21_V_per_m2": -9.31, "asymmetry": 0.29, "Vzz_axis": "towards a neighbouring O", "contact_hyperfine_field_T": null}}}, "structure": {"cell": {"a": 6.307, "b": 8.358, "c": 6.933, "beta": 114.68}, "sites": [["Ca", "4e", 0, 0.3449, 0.25], ["Ru", "4a", 0, 0, 0], ["B", "4e", 0, 0.6895, 0.25], ["O", "4e", 0, 0.0773, 0.25], ["O", "8f", 0.1032, 0.2138, 0.6318], ["O", "8f", 0.1762, 0.4212, 0.9083]], "relaxed_in": "r²SCAN", "starting_structure": "a calculated one from the Alexandria database"}, "ground_state": {"method": "r²SCAN", "program": "dft", "energy_above_hull_meV_per_atom": 70, "magnetic_order": "antiferromagnetic"}, "notes_on_the_results": {"notes": ["At Ru the calculation gives a contact hyperfine field of size 42.2 T.", "By Löwdin's projections, Ru's d orbitals hold 5.98 electrons, and dxy + dx²−y² − (dxz + dyz)/2 − dz² is +0.07, with z along the axis of Vzz. These counts move charge from anions to cations, so they compare only between sites with like neighbours, and to about 0.03 electron. A positive imbalance makes Vzz more positive, but uneven p orbitals, which aren't counted, often outweigh it.", "The remaining notes are on the crystal's structure and ground state.", "Without a U, the gap in r²SCAN of a compound with moments on an open d shell can be several times too narrow.", "The ground state leaves out spin–orbit coupling, which is strong on Ru, and can change or remove the moments, and with them the order and any gap."]}, "run_times": {"this_property": ["r²SCAN single point with electric field gradients (32 atoms, 144 k-points, spin-polarised): 25 s on 16 vCPUs (AMD EPYC).", "r²SCAN single point (32 atoms, 144 k-points, spin-polarised): 36 s on 16 vCPUs (AMD EPYC).", "Together these used 16 vCPU-minutes."]}}